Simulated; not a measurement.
{"formula": "Pt2GeSi", "space_group": "Pmc2_1", "property": "band gap", "method": {"name": "HSE06, without phonons or spin–orbit coupling", "program": "dft", "known_error": "In our tests HSE06 closed several narrow gaps, of up to 0.3 eV, and an optical one of 0.75 eV. A zero can also be false where the real crystal has a lower symmetry."}, "caution": "The crystal's structure or ground state is in some doubt; see the notes after the results.", "values": {"band_gap_eV": 0.0, "band_gap_with_spin_orbit_eV": null}, "structure": {"cell": {"a": 3.667, "b": 6.05, "c": 5.69}, "sites": [["Pt", "2a", 0, 0.0465, 0], ["Pt", "2b", 0.5, 0.4323, 0.0168], ["Ge", "2a", 0, 0.3386, 0.6912], ["Si", "2b", 0.5, 0.1653, 0.3251]], "relaxed_in": "r²SCAN", "starting_structure": "a calculated one from the Open Quantum Materials Database"}, "ground_state": {"method": "r²SCAN", "program": "dft", "energy_above_hull_meV_per_atom": 27, "band_gap_eV": 0.0, "band_gap_with_spin_orbit_eV": 0.0, "magnetic_order": "none"}, "notes_on_the_results": {"notes": ["HSE06 with spin–orbit coupling wasn't run, since so plain a metal would have no gap with it either.", "The remaining notes are on the crystal's structure and ground state.", "Another structure of this formula, one from OQMD in space group P2_1/m, lies 18 meV per atom below the crystal."]}, "run_times": {"this_property": ["HSE06 single point with band energies (8 atoms, 128 k-points, bands at 9 k-points): 32 s on 16 vCPUs (Intel Xeon)."]}}